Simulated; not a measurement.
{"formula": "Y2Ni3Ga4Al", "space_group": "P-4m2", "property": "plasma frequency and Fermi velocity", "method": {"name": "r²SCAN", "program": "The DFT code and BoltzTraP2 26.3.1", "known_error": "In our tests on 28 metals, its plasma frequencies missed the measured ones by 13% in the median and were mostly too high, most of all in the magnets Fe and FeSn, at 1.7 and 2.6 times the measured."}, "notes": ["BoltzTraP2 interpolated the bands from 765 irreducible k-points. The sums over the Fermi surface are at 300 K, without spin–orbit coupling. The plasma frequency is Drude's, unscreened. All electrons are taken to have one mean free path λ, which isn't calculated. Correlations that make electrons heavier are left out."], "structure": {"cell": {"a": 4.014, "c": 10.28}, "sites": [["Y", "2g", 0, 0.5, 0.2593], ["Ni", "1a", 0, 0, 0], ["Ni", "2g", 0, 0.5, 0.6265], ["Ga", "1c", 0.5, 0.5, 0.5], ["Ga", "1d", 0, 0, 0.5], ["Ga", "2g", 0, 0.5, 0.8533], ["Al", "1b", 0.5, 0.5, 0]], "relaxed_in": "r²SCAN", "starting_structure": "a calculated one from the Alexandria database"}, "values": {"plasma_frequency_eV": 4.68, "rms_fermi_velocity_1e5_m_per_s": 5.06, "resistivity_times_mean_free_path_1e-16_ohm_m2": 12.0, "lowest_plasma_frequency_eV": 2.73, "highest_plasma_frequency_eV": 5.4, "resistivity_times_mean_free_path_along_best_axis_1e-16_ohm_m2": 9.09, "resistivity_times_mean_free_path_along_worst_axis_1e-16_ohm_m2": 33.1}, "ground_state": {"method": "r²SCAN", "program": "dft", "energy_above_hull_meV_per_atom": 84, "magnetic_order": "none"}, "notes_on_the_results": {"notes": ["The plasma frequency is 5.40 eV in the ab plane and 2.73 along c, with a root mean square of 4.68. On their own k-mesh, these sums have 0.54 states per eV and atom at the Fermi level.", "The resistivity times λ is 9.09 × 10⁻¹⁶ Ω m² in the ab plane and 33.1 along c, with a harmonic mean of 12.0."]}, "run_times": {"this_property": ["r²SCAN single point with band energies (10 atoms, 256 k-points, bands at 56 k-points): 32 s on 4 vCPUs (Intel Xeon).", "r²SCAN single point with band energies, 6 runs (10 atoms, 256 k-points): from 10 s (bands at 135 k-points) to 38 s (bands at 315 k-points) on 16 vCPUs, summing to 2.3 min.", "BoltzTraP2, band interpolation and Boltzmann transport, 4 runs (10 atoms, 7 bands): from 4 s (56 irreducible k-points) to 8 s (765 irreducible k-points) on 4 vCPUs (AMD EPYC), summing to 20 s.", "Together these used 40 vCPU-minutes."]}}